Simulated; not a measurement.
{"formula": "SrRuO3", "space_group": "Cmcm", "property": "Bader charges", "method": {"name": "r²SCAN, with Bader's analysis of the density", "program": "our DFT code", "known_error": "In our tests on over 100 crystals, our DFT code's and VASP's mean charges of an element differed by 0.01 e in the median, and by about 0.3 e at most, in perchlorates, where our DFT code's match a calculation with all the electrons."}, "notes": ["A Bader charge is not an oxidation state: in a salt it's usually smaller, and in an alloy it also counts how the atoms share the space.", "Our own script averages the atoms' charges, and gives any maximum of the density on a bond between two like atoms of a non-metal or metalloid to those atoms.", "The remaining notes are on the crystal's structure and ground state.", "r²SCAN can choose the wrong magnetic order, or give one to a crystal that really has none."], "caution": "The crystal's structure or ground state is in some doubt; see the notes after the results.", "structure": {"cell": {"a": 3.203, "b": 10.173, "c": 7.458}, "sites": [["Sr", "4c", 0, 0.2497, 0.25], ["Ru", "4a", 0, 0, 0], ["O", "4c", 0, 0.9441, 0.25], ["O", "8f", 0, 0.3784, 0.5447]], "relaxed_in": "r²SCAN", "starting_structure": "a calculated one from the Materials Project"}, "values": {"mean_charges_e": {"Sr": 1.59, "Ru": 1.79, "O": -1.13}, "mean_basin_volumes_Å3": {"Sr": 14.7, "Ru": 11.0, "O": 11.7}}, "ground_state": {"method": "r²SCAN", "program": "our DFT code", "energy_above_hull_meV_per_atom": 33, "magnetic_order": "antiferromagnetic"}, "notes_on_the_results": {"notes": ["The remaining notes are on the crystal's structure and ground state.", "The crystal lies 33 meV per atom above another structure of this formula, one from the Materials Project in space group Pnma.", "Without a U, the gap in r²SCAN of a compound with moments on an open d shell can be several times too narrow.", "The ground state leaves out spin–orbit coupling, which is strong on Ru, and can change or remove the moments, and with them the order and any gap."]}, "run_times": {"this_property": ["Our DFT code, r²SCAN single point with Bader charges (20 atoms, 168 k-points, spin-polarised): 21 s on 16 vCPUs (AMD EPYC)."]}}